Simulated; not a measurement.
{"formula": "CaMn(HAsO4)2·2H2O", "space_group": "P-1", "property": "band gap", "method": {"name": "HSE06, without phonons or spin–orbit coupling", "program": "dft", "known_error": "We have no test on such salts of divalent manganese, and in our tests on ten ionic halides without moments, to which it gave 4 to 6 eV, HSE06 was 1.1 to 2.6 eV narrower than the measured band gap."}, "notes": ["Whether the gap is direct is judged in the zone of the magnetic cell, which is twice as large as the crystal's primitive cell and folds its bands.", "Excitations within a partly filled d shell can absorb light far below this gap.", "The remaining notes are on the crystal's structure and ground state.", "r²SCAN+U+rVV10 can choose the wrong magnetic order, or give one to a crystal that really has none."], "values": {"band_gap_eV": 4.15, "gap_type": "direct", "least_direct_gap_eV": 4.15, "sizes_of_the_largest_moments_within_atomic_spheres_μB": {"Mn": 4.27}}, "structure": {"cell": {"a": 6.938, "b": 7.566, "c": 8.389, "alpha": 83.77, "beta": 82.16, "gamma": 81.4}, "sites": [["Ca", "2i", 0.1297, 0.393, 0.1711], ["Mn", "2i", 0.3348, 0.6545, 0.4228], ["H", "2i", 0.1483, 0.1048, 0.9444], ["H", "2i", 0.2432, -0.0336, 0.6857], ["H", "2i", 0.2213, 0.0175, 0.104], ["H", "2i", 0.2924, 1.0176, 0.341], ["H", "2i", 0.4245, 0.716, 0.0524], ["H", "2i", 0.5013, 0.9267, 0.2643], ["As", "2i", 0.1662, 0.2696, 0.5799], ["As", "2i", 0.3654, 0.6324, 0.8185], ["O", "2i", 0.0546, 0.6291, 0.3456], ["O", "2i", 0.1365, 0.1196, 0.0593], ["O", "2i", 0.1602, 0.1925, 0.402], ["O", "2i", 0.1799, 0.5276, 0.9102], ["O", "2i", 0.2333, 0.092, 0.7214], ["O", "2i", 0.3072, 0.765, 0.6534], ["O", "2i", 0.341, 0.403, 0.5729], ["O", "2i", 0.3627, 0.9101, 0.2867], ["O", "2i", 0.4166, 0.7836, 0.9462], ["O", "2i", 0.4222, 0.5092, 0.205]], "relaxed_in": "r²SCAN+U+rVV10 (U = 1.7 eV on Mn)", "starting_structure": "a measured one from the Crystallography Open Database"}, "ground_state": {"method": "r²SCAN+U+rVV10", "program": "dft", "energy_above_hull_meV_per_atom": 10, "band_gap_eV": 2.98, "magnetic_order": "antiferromagnetic"}, "run_times": {"this_property": ["HSE06 single point with band energies (80 atoms, 8 k-points, bands at 4 k-points, spin-polarised): 1.9 min on 32 vCPUs (AMD EPYC)."]}}